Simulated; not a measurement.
{"property": "hyperfine couplings of a paramagnetic defect, as ESR and ENDOR would see them", "host": "bixbyite Y₂O₃", "formula": "Y2O3", "defect": "Si on a site of Y next to a vacancy of Y", "symbol": "Si_Y–v_Y", "charge": -1, "spin_S": "1/2", "lies_on": "site 1 of Y's 2 kinds (6 O at a mean 2.28 Å in the crystal) and site 2 of Y's 2 kinds (6 O at a mean 2.28 Å in the crystal)", "method": "Every coupling is calculated by DFT, and not measured, in the plane-wave PAW program VASP 6.6.1 (a patched build), with the tensors as in Szász, Hornos, Marsman and Gali (Phys. Rev. B 88, 075202). Each is under its method's name: the screened hybrid HSE06; DD-PBE0, an unscreened hybrid with a share of 1/ε∞ = 0.267 of exact exchange (with ε∞ from r²SCAN in our DFT code); the meta-GGA r²SCAN; or the GGA PBEsol. With less exact exchange a trapped carrier tends to spread further. The cell has 160 sites, on r²SCAN's lattice from our DFT code, with the Γ point alone, a cutoff of 400 eV and the PAW files O, Si_GW and Y_sv. The starting structure and the spin came from an earlier search over sites, shapes and spins, in r²SCAN and HSE06 in our DFT code. HSE06 relaxed it at that spin, aiming at forces under 0.05 eV/Å. Each method was then made self-consistent at that one structure and spin, from HSE06's orbitals. The contact term includes VASP's perturbative term for the core's polarisation at O, which VASP finds with a GGA's potential in every method. It leaves out the frozen core's polarisation at Si and Y. The calculation is scalar-relativistic, with no spin–orbit coupling, and so has no g shift and no orbital term. It has no vibrations either. Nuclear spins, moments and abundances are from EasySpin's table, after Stone (IAEA INDC(NDS)-0658 and 0650).", "lab_check": "For nuclei other than transition-metal guests' own, the method passed its check against 73 measured couplings of 45 centres: HSE06's median error in a coupling's size was 7%, with 65 within 30%. DD-PBE0's was 7%, r²SCAN's 10% and PBEsol's 19%. HSE06's median error in 16 measured quadrupole couplings' sizes was 8%, and 58 of 71 centres had the point group of their source's model. Signs weren't checked, and many of the measured values were read from abstracts or from others' tables. Another 8 measured centres have no finished calculation.", "known_error": "In tests in HSE06 on a few centres, the largest coupling of the atom with the most spin changed by up to 7% in a cell twice as large (5 centres, in SiC, AlN, Si₃N₄ and HfO₂), by up to 3% with a higher cutoff and finer grids (9 centres), and by under 1% when relaxed further (10). In the first two of those tests, weaker couplings changed by up to 11% and 6%. All of those were at the Γ point. For five more centres in smaller cells of InGaZnO₄, In₂O₃ and ZnO, three of them at a mean-value point, the higher cutoff and finer grids changed none by over 4%. In narrower gaps the spin reaches further, and the errors are larger: for Se⁺ in Si, in PBEsol, 512 sites on a mesh changed the nearest Si's coupling by about 20%, and a weaker one by over a factor of two. Each PAW file was tested on a few small radicals or free ions, against all-electron X2C in PySCF in the same functional, with the coupling's operator by our own code. Each isotope below has VASP's error in a for the worst test with s-like spin, and for the worst with pure p or d spin, whose a comes from polarisation alone, where there was such a test. Those errors are percentages of the all-electron HSE06 value, and a positive one lies on the side away from zero. With p or d spin, much of r²SCAN's and PBEsol's difference from HSE06 in a is this error in the core's treatment, so b and the atoms' spins compare the functionals more fairly. The field gradients weren't tested in that way. Quadrupole couplings of B, Zn, Ga, Ge and In may be somewhat off. Searching 61 defects again, with three times the random moves, found a lower state at 7 of their 183 stable charges (4%).", "definitions": "Couplings are for H = S·A·I, with the state's whole spin S, and include the sign of the isotope's magnetic moment. The isotropic part a is the contact term. The axial part b is half of the dipolar principal value of largest size, so an axial tensor has a + 2b along its axis and a − b across it. At g = 2, 28.0 MHz splits a line by 1 mT. Vzz is the electric field gradient's principal value of largest size, and η is |Vxx − Vyy|/|Vzz|. In the methods other than HSE06, b and Vzz are from the principal values whose axes lie nearest to HSE06's. An atom's spin is the net spin, in electrons, of all the space that is nearer to it than to any other atom, so a vacancy's is shared among its neighbours. The parts by angular momentum are those within its PAW sphere, which misses much of a diffuse orbital and can take in some of a neighbour's. Places are in Å from the defect's middle. They and the axes are in the Cartesian frame of the primitive cell below. A small v is a vacancy.", "notes": ["In the search this charge was never the lowest, at any Fermi level in the gap, so it would be seen only out of equilibrium, as after light or irradiation."], "structure_in_HSE06": {"in_words": "One Si lies 0.44 Å from a 6-fold site of Y, with 4 O at 1.65 to 1.69 Å. A 6-fold site of Y is empty, 3.81 Å from the Si.", "atoms_as_element_x_y_z_spin": ["Si 1.37 0.04 -1.32 0.00", "O 0.70 1.21 -0.38 0.00", "O 0.42 -0.99 -2.25 0.05", "O 2.41 0.83 -2.39 0.00", "O 2.36 -0.91 -0.33 0.01", "O -0.46 -1.87 0.17 0.90", "O -2.88 1.22 -0.40 0.00", "O -2.64 1.68 2.87 0.00", "O -3.10 -1.58 2.63 0.00", "O 0.19 -1.35 3.13 0.00", "O -0.54 1.76 -2.91 0.00"]}, "spin_on_all_atoms_by_element": {"HSE06": {"O": 1.02, "Si": 0.0, "Y": -0.02}, "DD-PBE0": {"O": 1.02, "Si": 0.0, "Y": -0.02}, "r²SCAN": {"O": 1.03, "Si": 0.0, "Y": -0.02}, "PBEsol": {"O": 1.02, "Si": 0.0, "Y": -0.02}}, "isotopes": {"²⁹Si": {"I": "1/2", "γ/2π_MHz/T": -8.465, "natural_abundance_percent": 4.6832, "tests_on_radicals": {"with s-like spin": {"all_electron_a_in_HSE06_MHz": -416, "VASP's_error_percent": {"HSE06": 1, "r²SCAN": -5, "PBEsol": 2}}, "with pure p spin": {"all_electron_a_in_HSE06_MHz": -145, "VASP's_error_percent": {"HSE06": 3, "r²SCAN": -15, "PBEsol": 8}}, "VASP's_error_in_b_in_HSE06_percent": -1}}, "¹⁷O": {"I": "5/2", "γ/2π_MHz/T": -5.774, "Q_barn": -0.0256, "natural_abundance_percent": 0.038, "tests_on_radicals": {"with s-like spin": {"all_electron_a_in_HSE06_MHz": -275, "VASP's_error_percent": {"HSE06": 3, "r²SCAN": 15, "PBEsol": 6}}, "with pure p spin": {"all_electron_a_in_HSE06_MHz": -58.8, "VASP's_error_percent": {"HSE06": 5, "r²SCAN": 69, "PBEsol": 19}}, "VASP's_error_in_b_in_HSE06_percent": 2}}, "⁸⁹Y": {"I": "1/2", "γ/2π_MHz/T": -2.095, "natural_abundance_percent": 100.0, "tests_on_radicals": {"with pure d spin": "none", "with s-like spin": {"all_electron_a_in_HSE06_MHz": -782, "VASP's_error_percent": {"HSE06": 3, "r²SCAN": 4, "PBEsol": 3}}, "VASP's_error_in_b_in_HSE06_percent": 8}}}, "about_the_shells": "No symmetry was imposed on the runs. The approximate point group has those of the crystal's operations that keep the nearby atoms within 0.07 Å (0.2 Å in a flexible network, if its bonds match), and the main spins and their couplings within 15%, in HSE06 or on a mesh if one was run. Spins and tensors are averaged over it, since the supercell and its k-point often have less symmetry than the defect. Where they split like nuclei by more than that, the group found is too low. A shell is the nuclei of one element that lie about as far from the defect's middle and whose principal values match within about 5% of the largest, by symmetry or by chance. Its values are their mean, and its place, neighbours and axis are those of one of them. Only the defect's own atoms, those with the most spin and the most strongly coupled are given, and none that lies nearly as close to the defect's image in the next cell. The values are for one frozen structure, whose spin can be gathered on fewer atoms than ESR finds. A real centre that hops or tunnels between like distortions shows their average, and one on another of the host's sites may differ.", "approximate_point_group": "C1", "shells": [{"nucleus": "²⁹Si", "count": 1, "role": "the defect's own", "place_Å": "1.37 0.04 -1.32", "from_the_nearest_atom_with_the_most_spin_Å": 3.04, "neighbours": "4 O at 1.65 to 1.69 Å", "spin_on_each_atom": {"HSE06": -0.003, "DD-PBE0": -0.003, "r²SCAN": -0.003, "PBEsol": -0.002}, "spin_in_its_sphere_in_HSE06": {"p": -0.001, "d": -0.001}, "isotropic_a_MHz": {"HSE06": 2.47, "DD-PBE0": 2.38, "r²SCAN": 3.25, "PBEsol": 4.48}, "axial_b_MHz": {"HSE06": -0.45, "DD-PBE0": -0.45, "r²SCAN": -0.46, "PBEsol": -0.48}, "principal_values_in_HSE06_MHz": [2.98, 2.87, 1.57], "axis_of_b_in_HSE06": "0.56 0.69 -0.46"}, {"nucleus": "¹⁷O", "count": 1, "role": "the one with the most spin in HSE06", "place_Å": "-0.46 -1.87 0.17", "neighbours": "2 Y at 2.19 to 2.21 Å", "spin_on_each_atom": {"HSE06": 0.9, "DD-PBE0": 0.906, "r²SCAN": 0.853, "PBEsol": 0.745}, "spin_in_its_sphere_in_HSE06": {"s": 0.011, "p": 0.704}, "isotropic_a_MHz": {"HSE06": -37.5, "DD-PBE0": -38.7, "r²SCAN": -88.7, "PBEsol": -22.5}, "core's_part_of_a_in_HSE06_MHz": 110, "axial_b_MHz": {"HSE06": -129, "DD-PBE0": -130, "r²SCAN": -124, "PBEsol": -106}, "principal_values_in_HSE06_MHz": [-295, 93.0, 89.9], "axis_of_b_in_HSE06": "-0.57 -0.56 0.60", "quadrupole_coupling_eQVzz/h_MHz": {"HSE06": -16.0, "DD-PBE0": -16.1, "r²SCAN": -15.2, "PBEsol": -12.9}, "η_in_HSE06": 0.04}, {"nucleus": "¹⁷O", "count": 1, "place_Å": "0.42 -0.99 -2.25", "from_the_nearest_atom_with_the_most_spin_Å": 2.72, "neighbours": "1 Si at 1.68 Å and 3 Y at 2.53 to 2.87 Å", "spin_on_each_atom": {"HSE06": 0.052, "DD-PBE0": 0.05, "r²SCAN": 0.07, "PBEsol": 0.103}, "spin_in_its_sphere_in_HSE06": {"s": 0.002, "p": 0.047}, "isotropic_a_MHz": {"HSE06": -11.4, "DD-PBE0": -11.5, "r²SCAN": -15.1, "PBEsol": -9.41}, "core's_part_of_a_in_HSE06_MHz": 7.86, "axial_b_MHz": {"HSE06": -9.53, "DD-PBE0": -9.12, "r²SCAN": -12.2, "PBEsol": -16.4}, "principal_values_in_HSE06_MHz": [-30.5, -2.0, -1.82], "axis_of_b_in_HSE06": "-0.35 -0.36 0.86", "quadrupole_coupling_eQVzz/h_MHz": {"HSE06": -4.05, "DD-PBE0": -4.08, "r²SCAN": -3.75, "PBEsol": -3.33}, "η_in_HSE06": 0.22}, {"nucleus": "¹⁷O", "count": 1, "place_Å": "-2.42 -3.83 -0.08", "from_the_nearest_atom_with_the_most_spin_Å": 2.78, "neighbours": "4 Y at 2.21 to 2.33 Å", "spin_on_each_atom": {"HSE06": 0.037, "DD-PBE0": 0.035, "r²SCAN": 0.051, "PBEsol": 0.07}, "spin_in_its_sphere_in_HSE06": {"s": 0.002, "p": 0.035}, "isotropic_a_MHz": {"HSE06": -10.7, "DD-PBE0": -10.7, "r²SCAN": -13.6, "PBEsol": -9.27}, "core's_part_of_a_in_HSE06_MHz": 5.66, "axial_b_MHz": {"HSE06": -6.93, "DD-PBE0": -6.67, "r²SCAN": -8.99, "PBEsol": -11.3}, "principal_values_in_HSE06_MHz": [-24.6, -3.82, -3.77], "axis_of_b_in_HSE06": "0.67 0.68 0.28", "quadrupole_coupling_eQVzz/h_MHz": {"HSE06": 0.73, "DD-PBE0": 0.73, "r²SCAN": 0.88, "PBEsol": 0.94}, "η_in_HSE06": 0.26}, {"nucleus": "⁸⁹Y", "count": 1, "place_Å": "-1.39 -2.65 -1.64", "from_the_nearest_atom_with_the_most_spin_Å": 2.19, "neighbours": "6 O at 2.19 to 2.53 Å", "spin_on_each_atom": {"HSE06": -0.013, "DD-PBE0": -0.012, "r²SCAN": -0.014, "PBEsol": -0.014}, "spin_in_its_sphere_in_HSE06": {"s": -0.002, "p": -0.007, "d": -0.015, "f": 0.001}, "isotropic_a_MHz": {"HSE06": 9.17, "DD-PBE0": 9.22, "r²SCAN": 9.25, "PBEsol": 8.02}, "axial_b_MHz": {"HSE06": 0.03, "DD-PBE0": 0.05, "r²SCAN": 0.06, "PBEsol": -0.13}, "principal_values_in_HSE06_MHz": [9.23, 9.14, 9.13]}, {"nucleus": "⁸⁹Y", "count": 1, "place_Å": "1.26 -2.34 1.48", "from_the_nearest_atom_with_the_most_spin_Å": 2.21, "neighbours": "6 O at 2.20 to 2.55 Å", "spin_on_each_atom": {"HSE06": -0.006, "DD-PBE0": -0.006, "r²SCAN": -0.008, "PBEsol": -0.008}, "spin_in_its_sphere_in_HSE06": {"s": -0.002, "p": -0.004, "d": -0.008, "f": 0.002}, "isotropic_a_MHz": {"HSE06": 8.31, "DD-PBE0": 8.41, "r²SCAN": 8.53, "PBEsol": 7.34}, "axial_b_MHz": {"HSE06": -0.31, "DD-PBE0": -0.32, "r²SCAN": -0.27, "PBEsol": -0.22}, "principal_values_in_HSE06_MHz": [8.76, 8.49, 7.69], "axis_of_b_in_HSE06": "0.55 0.63 -0.54"}, {"nucleus": "⁸⁹Y", "count": 1, "place_Å": "-3.68 -5.33 -1.33", "from_the_nearest_atom_with_the_most_spin_Å": 4.96, "neighbours": "6 O at 2.24 to 2.33 Å", "spin_on_each_atom": {"HSE06": 0.001, "DD-PBE0": 0.001, "r²SCAN": 0.002, "PBEsol": 0.003}, "spin_in_its_sphere_in_HSE06": {"p": 0.002, "d": 0.001}, "isotropic_a_MHz": {"HSE06": -1.05, "DD-PBE0": -1.07, "r²SCAN": -1.38, "PBEsol": -0.81}, "axial_b_MHz": {"HSE06": -0.41, "DD-PBE0": -0.39, "r²SCAN": -0.58, "PBEsol": -0.83}, "principal_values_in_HSE06_MHz": [-1.86, -0.65, -0.64], "axis_of_b_in_HSE06": "0.57 0.62 0.54"}, {"nucleus": "⁸⁹Y", "count": 1, "place_Å": "0.92 -5.34 3.96", "from_the_nearest_atom_with_the_most_spin_Å": 5.32, "neighbours": "6 O at 2.24 to 2.35 Å", "spin_on_each_atom": {"HSE06": 0.001, "DD-PBE0": 0.001, "r²SCAN": 0.001, "PBEsol": 0.001}, "spin_in_its_sphere_in_HSE06": {"p": 0.001}, "isotropic_a_MHz": {"HSE06": -0.64, "DD-PBE0": -0.66, "r²SCAN": -0.89, "PBEsol": -0.56}, "axial_b_MHz": {"HSE06": -0.18, "DD-PBE0": -0.17, "r²SCAN": -0.25, "PBEsol": -0.37}, "principal_values_in_HSE06_MHz": [-0.99, -0.47, -0.47], "axis_of_b_in_HSE06": "0.20 -0.66 0.72"}], "agreement_between_methods": {"about": "Each is against HSE06. The overlap is 1 − Σ|s − s′|/Σ(|s| + |s′|) over all atoms, and is 1 where their spins are the same. The counts and the mean are over the shells above that have a principal value of 5 MHz or more in HSE06, and the mean is of the changes' sizes, in the principal value whose axis lies nearest to that of HSE06's largest. DD-PBE0 has nearly HSE06's share of exact exchange in this host, so their agreement is little test.", "DD-PBE0": {"overlap_of_the_atoms'_spins": 0.99, "shells_with_the_same_sign_of_a": "5 of 5", "same_strongest_shell": true, "mean_change_in_the_largest_principal_value_percent": 2}, "r²SCAN": {"overlap_of_the_atoms'_spins": 0.95, "shells_with_the_same_sign_of_a": "5 of 5", "same_strongest_shell": true, "mean_change_in_the_largest_principal_value_percent": 15}, "PBEsol": {"overlap_of_the_atoms'_spins": 0.85, "shells_with_the_same_sign_of_a": "5 of 5", "same_strongest_shell": true, "mean_change_in_the_largest_principal_value_percent": 23}}, "host_crystal": {"space_group": "Ia-3", "primitive_cell_Å": ["5.3045 5.3045 5.3045", "5.3045 -5.3045 -5.3045", "-5.3045 5.3045 -5.3045"], "supercell_matrix": [[-1, 1, 0], [0, -1, 1], [1, 2, 1]], "nearest_image_Å": 15}, "run_times": ["a rough start in PBEsol or PBEsol+U, an HSE06 relaxation, and the couplings in HSE06 and then in the three other methods, in VASP (159 atoms): 6,812 s on 32 vCPUs (Intel Xeon)."]}